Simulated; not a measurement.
{"formula": "Ni2Sn2Sb", "space_group": "P2_1/m", "property": "orbital make-up of the electronic states", "method": {"name": "r²SCAN, with Löwdin's projections of the states", "program": "our DFT code", "known_error": "In our tests on 61 crystals, our DFT code and VASP agreed within 0.05 eV on a centre and 1 point on a share nine times in ten, but another choice of orbitals often changes a share by 10 to 60% of itself, and typically moves a centre by 0.1 eV, or by 0.3 for an early metal's d and 0.7 for a metal's p."}, "notes": ["Our DFT code projects the states on free atoms' orbitals, made orthogonal by Löwdin's method, and our own script averages over energy, so counts and shares are approximate.", "A shell's centre is the mean energy of the middle 80% of its filled states, over all its element's atoms, and its marks are the means around their 10% and 90% points. Its count includes its share of the bonds, so a formally empty shell has one too.", "Energies are from the Fermi level, and states are counted down to −12 eV, or −17 for Sn 5s, Sn 5p, Sb 5s and Sb 5p. A shell may have gaps between its marks, so its centre is a mean and needn't be a level. Weight in a distant band can pull a mark far out, and the centre too.", "Densities of states are of both spins, and are converged to about 5%, except beside narrow peaks and in dips. Those at the Fermi level are averaged over about 0.1 eV, so beside a steep edge they take in its tail.", "The rest of the states lies in shells that aren't named, such as most elements' outer s, or in no orbital, as between the atoms. Most metals' empty p shells aren't projected on, so their neighbours' counts and shares take in part of that weight.", "These states are calculated without spin–orbit coupling, which would split Sb 5p and Sn 5p.", "The remaining notes are on the crystal's structure and ground state.", "r²SCAN puts grey tin, the reference for Sn, about 0.1 eV per atom too far below white tin, the metal (against the real difference in Mehl et al., arXiv:2010.07168). So a metal's formation energy can be about 0.1 eV too high for each Sn atom, as our fit to measured intermetallics also finds, with a wide scatter. That changes its energy above the hull only where elemental Sn is a competing phase."], "structure": {"cell": {"a": 5.193, "b": 4.002, "c": 9.104, "beta": 95.61}, "sites": [["Ni", "2e", 0.146, 0.25, 0.4682], ["Ni", "2e", 0.2715, 0.25, 0.1642], ["Sn", "2e", 0.6105, 0.25, 0.3886], ["Sn", "2e", 0.731, 0.25, 0.0406], ["Sb", "2e", 0.958, 0.25, 0.7238]], "relaxed_in": "r²SCAN", "starting_structure": "a calculated one from the Alexandria database"}, "values": {"filled_shells": {"Ni 3d": {"electrons_per_atom": 9.0, "centre_eV": -2.11, "lower_mark_eV": -3.6, "upper_mark_eV": -1.1}, "Sn 5s": {"electrons_per_atom": 1.6, "centre_eV": -7.35, "lower_mark_eV": -10.3, "upper_mark_eV": -2.4}, "Sn 5p": {"electrons_per_atom": 2.6, "centre_eV": -3.76, "lower_mark_eV": -8.8, "upper_mark_eV": -1.0}, "Sb 5s": {"electrons_per_atom": 1.7, "centre_eV": -9.72, "lower_mark_eV": -11.9, "upper_mark_eV": -3.2}, "Sb 5p": {"electrons_per_atom": 3.3, "centre_eV": -4.06, "lower_mark_eV": -7.9, "upper_mark_eV": -0.8}}, "states_at_the_fermi_level_per_eV_per_atom": 0.4, "mean_states_per_eV_per_atom_in_ranges_from_the_fermi_level": {"−1.5 to 0 eV": 0.77, "−0.3 to 0 eV": 0.45, "0 to 0.3 eV": 0.38, "0 to 1.5 eV": 0.41}, "shares_at_the_fermi_level_percent": {"Ni 3d": 40, "Sn 5p": 22, "Sb 5p": 21, "Sn 5s": 8, "Sb 5s": 2, "the rest": 7}, "states_at_the_fermi_level_per_eV_per_atom_of_its_element": {"Ni 3d": 0.4, "Sn 5s": 0.083, "Sn 5p": 0.22, "Sb 5s": 0.046, "Sb 5p": 0.42}}, "ground_state": {"method": "r²SCAN", "program": "our DFT code", "energy_above_hull_meV_per_atom": 145, "magnetic_order": "none"}, "notes_on_the_results": {"notes": ["Within 1.5 eV of the Fermi level the density of states, per eV and atom and averaged over about 0.1 eV, is highest (1.67) at −1.45 eV. Within 1.5 eV of the Fermi level it is lowest (0.35) at +0.90 eV."]}, "run_times": {"this_property": ["Our DFT code, r²SCAN single point with density of states (10 atoms, 252 k-points, 1,664-point k-mesh for the density of states): 58 s on 16 vCPUs (Intel Xeon)."]}}